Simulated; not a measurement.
{"series": "W on Sc's site in different crystals", "what_changes": "the host, in order of its band gap", "about": "These values are gathered from the members' own records, and the series may have further members that aren't given here. A pair of members is compared in the methods that have both. The methods disagree on it if two put it in opposite orders, each by more than any stated margin, and it's otherwise too close to tell if one is within that margin. Signs are counted likewise. A percentage is null where the mean size is within the margin. Agreement between methods doesn't show that they're right.", "quantities": [{"quantity": "the donor level, at which it stops being positive, in eV below the conduction-band bottom", "methods_and_checks": ["Each member is one guest atom in a supercell at one k-point, corrected for the cell's size, and usually by a larger cell in r²SCAN, which in narrow gaps has four. With VASP its structures were searched for in PBEsol and relaxed in r²SCAN, with rVV10 where that is named. The hybrids HSE06 and DD-RSH-CAM, in our DFT code, start mainly from those and from each other's, and r²SCAN's levels are set against HSE06's band edges, so the three aren't independent. Spin–orbit coupling is left out. Where an element has several sites, members may be on different ones. A value that isn't settled is left out, and the members' own records have further doubts. On 104 measured levels r²SCAN was 14% of the gap off on average, which passed our mark. It missed on 3d metals on a site and in Ge. On 105 measured levels HSE06 was 13% of the gap off on average, which passed our mark. It missed on 3d metals on a site, on interstitials and in Ge. On 98 measured levels DD-RSH-CAM was 16% of the gap off on average, which passed our mark. It missed on 3d metals on a site, on interstitials, in Ge, on single acceptors, on interstitial hydrogen and on 3d metals. The tests of the method as it's run here weren't blind: the calculation, and our rules for which values count, were refined after results on those cases had been seen, though nothing was fitted to them. In earlier blind tests against measurement, all three passed our mark on hydrogen and missed it on single donors, and r²SCAN passed it on 3d metals and missed it on single acceptors. A level in the gap is never negative, so the tally of signs says nothing here."], "members": [{"member": "Sc2O3 (Ia-3)", "r²SCAN": 1.8, "HSE06": 1.68, "DD-RSH-CAM": 2.56}, {"member": "ScAl7N8 (Cm)", "r²SCAN": 1.15, "HSE06": 1.2, "DD-RSH-CAM": 1.33}], "agreement": {"margin": 0.05, "all methods": {"on_each_member's_sign": {"agree": 2, "disagree": 0}, "on_each_pair's_order": {"agree": 1, "disagree": 0}}, "HSE06 against r²SCAN": {"on_each_member's_sign": {"agree": 2, "disagree": 0}, "on_each_pair's_order": {"agree": 1, "disagree": 0}, "mean_difference": -0.035, "mean_absolute_difference_as_percent_of_the_mean_size": 5.8, "mean_absolute_difference_in_changes_between_members_as_percent_of_their_mean_size": 26.2}, "DD-RSH-CAM against r²SCAN": {"on_each_member's_sign": {"agree": 2, "disagree": 0}, "on_each_pair's_order": {"agree": 1, "disagree": 0}, "mean_difference": 0.47, "mean_absolute_difference_as_percent_of_the_mean_size": 31.9, "mean_absolute_difference_in_changes_between_members_as_percent_of_their_mean_size": 89.2}}}, {"quantity": "the acceptor level, at which it turns negative, in eV above the valence-band top", "methods_and_checks": ["Each member is one guest atom in a supercell at one k-point, corrected for the cell's size, and usually by a larger cell in r²SCAN, which in narrow gaps has four. With VASP its structures were searched for in PBEsol and relaxed in r²SCAN, with rVV10 where that is named. The hybrids HSE06 and DD-RSH-CAM, in our DFT code, start mainly from those and from each other's, and r²SCAN's levels are set against HSE06's band edges, so the three aren't independent. Spin–orbit coupling is left out. Where an element has several sites, members may be on different ones. A value that isn't settled is left out, and the members' own records have further doubts. On 104 measured levels r²SCAN was 14% of the gap off on average, which passed our mark. It missed on 3d metals on a site and in Ge. On 105 measured levels HSE06 was 13% of the gap off on average, which passed our mark. It missed on 3d metals on a site, on interstitials and in Ge. On 98 measured levels DD-RSH-CAM was 16% of the gap off on average, which passed our mark. It missed on 3d metals on a site, on interstitials, in Ge, on single acceptors, on interstitial hydrogen and on 3d metals. The tests of the method as it's run here weren't blind: the calculation, and our rules for which values count, were refined after results on those cases had been seen, though nothing was fitted to them. In earlier blind tests against measurement, all three passed our mark on hydrogen and missed it on single donors, and r²SCAN passed it on 3d metals and missed it on single acceptors. A level in the gap is never negative, so the tally of signs says nothing here."], "members": [{"member": "Sc2O3 (Ia-3)", "r²SCAN": 5.19, "HSE06": 5.47, "DD-RSH-CAM": 6.52}, {"member": "ScAl7N8 (Cm)", "note": "It is (0/−2) in DD-RSH-CAM.", "r²SCAN": 4.99, "HSE06": 4.94, "DD-RSH-CAM": 5.52}], "agreement": {"margin": 0.05, "all methods": {"on_each_member's_sign": {"agree": 2, "disagree": 0}, "on_each_pair's_order": {"agree": 1, "disagree": 0}}, "HSE06 against r²SCAN": {"on_each_member's_sign": {"agree": 2, "disagree": 0}, "on_each_pair's_order": {"agree": 1, "disagree": 0}, "mean_difference": 0.115, "mean_absolute_difference_as_percent_of_the_mean_size": 3.2, "mean_absolute_difference_in_changes_between_members_as_percent_of_their_mean_size": 165.0}, "DD-RSH-CAM against r²SCAN": {"on_each_member's_sign": {"agree": 2, "disagree": 0}, "on_each_pair's_order": {"agree": 1, "disagree": 0}, "mean_difference": 0.93, "mean_absolute_difference_as_percent_of_the_mean_size": 18.3, "mean_absolute_difference_in_changes_between_members_as_percent_of_their_mean_size": 400.0}}}, {"quantity": "formation energy from the elements at 0 K, with the Fermi level in mid-gap, in eV", "methods_and_checks": ["The guest comes from its element at 0 K, and any atom that it replaces returns to its own, so no compound limits their chemical potentials. The Fermi level is in the middle of HSE06's gap, and each method has its own lowest charge there. The elements have r²SCAN's structures and magnetic orders in each method, but for weak moments and moves worth under 0.05 eV, and any change that r²SCAN found in a larger supercell is added in each. Unless it's noted otherwise, the r²SCAN and rev-vdW-DF2 values are VASP's, shifted by our DFT code's difference from it on single points in r²SCAN. The HSE06 value comes from the same code and supercells as its levels, with no dispersion forces. The rev-vdW-DF2 value comes from single points in VASP on r²SCAN's structures and spins, at each charge within 0.5 eV of the lowest in r²SCAN. HSE06's and rev-vdW-DF2's formation energies haven't been checked against measurements."], "members": [{"member": "Sc2O3 (Ia-3)", "note": "HSE06's value rests on elemental Sc and W, and a hybrid is poorly suited to a metal with partly filled d bands. The shift of VASP's values is 0.22 eV downwards.", "r²SCAN": 4.79, "HSE06": 4.82, "rev-vdW-DF2": 4.97}, {"member": "ScAl7N8 (Cm)", "note": "The charge in mid-gap is +1 in r²SCAN, +1 in HSE06, +2 in rev-vdW-DF2. HSE06's value rests on elemental Sc and W, and a hybrid is poorly suited to a metal with partly filled d bands.", "r²SCAN": 4.79, "HSE06": 4.89, "rev-vdW-DF2": 4.95}], "agreement": {"margin": 0.1, "all methods": {"on_each_member's_sign": {"agree": 2, "disagree": 0}, "on_each_pair's_order": {"agree": 0, "disagree": 0, "too_close_to_tell": 1}}, "HSE06 against r²SCAN": {"on_each_member's_sign": {"agree": 2, "disagree": 0}, "on_each_pair's_order": {"agree": 0, "disagree": 0, "too_close_to_tell": 1}, "mean_difference": 0.065, "mean_absolute_difference_as_percent_of_the_mean_size": 1.4, "mean_absolute_difference_in_changes_between_members_as_percent_of_their_mean_size": null}, "rev-vdW-DF2 against r²SCAN": {"on_each_member's_sign": {"agree": 2, "disagree": 0}, "on_each_pair's_order": {"agree": 0, "disagree": 0, "too_close_to_tell": 1}, "mean_difference": 0.17, "mean_absolute_difference_as_percent_of_the_mean_size": 3.5, "mean_absolute_difference_in_changes_between_members_as_percent_of_their_mean_size": null}}}]}